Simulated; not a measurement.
{"formula": "Sc2RuIrGa4", "space_group": "Amm2", "property": "plasma frequency and Fermi velocity", "method": {"name": "r²SCAN", "program": "The DFT code and BoltzTraP2 26.3.1", "known_error": "In our tests on 28 metals, its plasma frequencies missed the measured ones by 13% in the median and were mostly too high, most of all in the magnets Fe and FeSn, at 1.7 and 2.6 times the measured."}, "notes": ["BoltzTraP2 interpolated the bands from 684 irreducible k-points. The sums over the Fermi surface are at 300 K, without spin–orbit coupling. The plasma frequency is Drude's, unscreened. All electrons are taken to have one mean free path λ, which isn't calculated. Correlations that make electrons heavier are left out."], "structure": {"cell": {"a": 6.543, "b": 4.205, "c": 9.681}, "sites": [["Sc", "2a", 0, 0, 0], ["Sc", "2b", 0.5, 0, 0.1627], ["Ru", "2a", 0, 0, 0.2812], ["Ir", "2b", 0.5, 0, 0.8765], ["Ga", "4c", 0.198, 0, 0.7111], ["Ga", "4c", 0.3005, 0, 0.4459]], "relaxed_in": "r²SCAN", "starting_structure": "a calculated one from the Open Quantum Materials Database"}, "values": {"plasma_frequency_eV": 4.31, "rms_fermi_velocity_1e5_m_per_s": 4.43, "resistivity_times_mean_free_path_1e-16_ohm_m2": 12.8, "lowest_plasma_frequency_eV": 3.76, "highest_plasma_frequency_eV": 5.13, "resistivity_times_mean_free_path_along_best_axis_1e-16_ohm_m2": 9.47, "resistivity_times_mean_free_path_along_worst_axis_1e-16_ohm_m2": 16.1}, "ground_state": {"method": "r²SCAN", "program": "dft", "energy_above_hull_meV_per_atom": 75, "magnetic_order": "none"}, "notes_on_the_results": {"notes": ["The plasma frequency is 5.13 eV along b, 3.90 along a and 3.76 along c, with a root mean square of 4.31. On their own k-mesh, these sums have 0.60 states per eV and atom at the Fermi level.", "The resistivity times λ is 9.47 × 10⁻¹⁶ Ω m² along b, 14.8 along c and 16.1 along a, with a harmonic mean of 12.8."]}, "run_times": {"this_property": ["r²SCAN single point with band energies (8 atoms, 320 k-points, bands at 108 k-points): 27 s on 4 vCPUs (AMD EPYC).", "r²SCAN single point with band energies, 4 runs (8 atoms, 320 k-points): from 9 s (bands at 264 k-points) to 44 s (bands at 684 k-points) on 16 vCPUs, summing to 1.8 min.", "BoltzTraP2, band interpolation and Boltzmann transport, 3 runs (8 atoms, 6 bands): from 5 s (108 irreducible k-points) to 7 s (684 irreducible k-points) on 4 vCPUs (Intel Xeon), summing to 18 s.", "Together these used 31 vCPU-minutes."]}}